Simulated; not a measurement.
{"formula": "BaCoCr2O8", "space_group": "C2/m", "property": "relaxed structure and formation energy", "method": {"name": "r²SCAN+U (U = 2.3 eV on Co and 1 eV on Cr)", "program": "dft", "known_error": "On oxides and halides with a U in our tests, it missed measured formation enthalpies by 0.03 eV per atom and volumes by 1% on average. Its competing phases and elements may have used one too. Put on one zero, their energies agreed within 0.13 meV per atom in nine of ten, but about one magnetic run in fifty ended in another state."}, "notes": ["A learned potential took the relaxation's first steps, and DFT finished it. No distortion of lower symmetry was looked for, except any that an order of spins or orbitals brings, so the crystal may be unstable against one.", "The hull is built from a list of measured and predicted phases of these elements, in the same method. Most of those were relaxed by a learned potential and then loosely by DFT, which in a few left the potential's cell as it was.", "The energies of the metals with a U, and of O₂, F₂ and Cl₂, each have a shift that is fitted to measured formation enthalpies.", "A label such as O1 counts that element's sites, in the structure's order.", "The formation energy is relative to bcc Ba, Co's fitted energy, Cr's fitted energy and O₂'s fitted energy.", "Our list of phases has no other structure of this formula, so none was compared.", "In our tests on oxides, the gap in r²SCAN with a U missed measured ones by 0.5 eV on average, and was about as often too wide as too narrow.", "r²SCAN+U can choose the wrong magnetic order, or give one to a crystal that really has none.", "With a U, an order of the d orbitals can distort a crystal far more than it really does."], "caution": "Some of these results are doubtful; see the notes after them.", "values": {"formation_energy_eV_per_atom": -2.036, "energy_above_hull_meV_per_atom": 13, "band_gap_eV": 1.78, "gap_is_direct": false, "least_direct_gap_eV": 2.13, "density_g_per_cm3": 3.86, "volume_Å3_per_atom": 15.37, "magnetic_order": "ferromagnetic", "kind_of_order_is_decided_in_this_method": false, "net_moment_μB_per_formula_unit": 3.0, "dimensions_of_bonding": 3, "is_polar": false, "nearest_neighbours_Å": {"Cr–O": 1.63, "Co–O": 2.04, "Ba–O": 2.79}, "neighbours": {"Ba": "12 O at 2.79 to 3.17 Å", "Co": "6 O at 2.04 Å [CoO₆ octahedron, angles 84 to 96°]", "Cr": "4 O (1 at 1.63 and 3 at 1.64 Å) [CrO₄ tetrahedron]", "O1": "1 Cr at 1.64 Å, 1 Co at 2.04 Å (Cr–O–Co 161°) and 1 Ba at 2.81 Å", "O2": "1 Cr at 1.63 Å and 3 Ba (1 at 3.11 and 2 at 3.17 Å)", "O3": "1 Cr at 1.64 Å, 1 Co at 2.04 Å (Cr–O–Co 158°) and 1 Ba at 2.79 Å"}, "shortest_distances_of_other_pairs_Å": {"Ba–Co": 3.6, "Ba–Cr": 3.61, "Co–Cr": 3.61}, "lowest_mixture_of_other_formulas": [{"formula": "BaCrO4", "space_group": "Pnma", "share_of_atoms": 0.5, "formation_energy_eV_per_atom": -2.51, "structure_is_from": "the Materials Project"}, {"formula": "CoCrO4", "space_group": "Cmcm", "share_of_atoms": 0.5, "formation_energy_eV_per_atom": -1.587, "structure_is_from": "the Materials Project"}], "energy_above_that_mixture_meV_per_atom": 13}, "structure": {"cell": {"a": 9.372, "b": 5.47, "c": 7.195, "beta": 90.48}, "sites": [["Ba", "2a", 0, 0, 0], ["Co", "2c", 0, 0, 0.5], ["Cr", "4i", 0.3352, 0, 0.2502], ["O", "4i", 0.1702, 0, 0.324], ["O", "4i", 0.3311, 0, 0.0237], ["O", "8j", 0.0802, 0.2526, 0.6807]], "relaxed_in": "r²SCAN+U (U = 2.3 eV on Co and 1 eV on Cr)", "before_relaxation": {"source": "a calculated one from the Alexandria database", "space_group": "P-3m1", "cell": {"a": 5.494, "c": 7.261}, "sites": [["Ba", "1a", 0, 0, 0], ["Co", "1b", 0, 0, 0.5], ["Cr", "2d", "1/3", "2/3", 0.2558], ["O", "2d", "1/3", "2/3", 0.0274], ["O", "6i", 0.1663, 0.8337, 0.3272]]}}, "notes_on_the_results": {"notes": ["The crystal's structure is within 0.1 Å of space group P-3m1.", "The crystal's relaxation began in space group P-3m1 with 12 atoms in the primitive cell, and didn't keep that symmetry.", "Through its 12 O, Ba shares faces with 2 Co, and edges with 6 Ba and 6 Cr. Through its 6 O, Co shares faces with 2 Ba, and corners with 6 Cr. Through its 4 O, Cr shares edges with 3 Ba, and corners with 3 Co.", "The magnetic order is undecided, since the lowest states are too close to rank with confidence.", "The gap depends on the order: in r²SCAN+U and on the same k-points, another state, with opposed spins and no net moment, has a gap that is 0.08 eV wider.", "Occupations of the d shells' natural orbitals, out of 1 for each spin, with U = 2.3 eV on Co and 1 eV on Cr: Co, majority 0.99 × 3, 0.97 × 2 and minority 0.97 × 2, 0.12, 0.11, 0.04; Cr, majority 0.45 × 2, 0.44, 0.43 × 2 and minority 0.44, 0.43 × 3, 0.42.", "The electrons with a U may settle in several states, and this is the lowest that a search found in this cell. The orbitals with a U have less symmetry than the starting structure, and the atoms were free to follow.", "The band gap is indirect, from the zone-boundary point k = (1, 0, −0.5) to Γ. Both edges of the gap belong to the minority spin. The least direct gap within one spin lies at a point near k = (0.83, 0, 0.4). Here k is in the reciprocal axes of the conventional cell."]}, "run_times": {"relaxation_and_ground_state": ["The learned potential PET-OMat, first guess at the structure, which DFT may not use (12 atoms): 13 s on 4 vCPUs (AMD EPYC).", "r²SCAN+U single point (12 atoms, 72 k-points, spin-polarised): 33 s on 4 vCPUs (AMD EPYC).", "r²SCAN+U search for the lowest filling of the orbitals, 3 runs (12 atoms, 18 k-points, spin-polarised, light settings): 8 s to 2.5 min each on 4 vCPUs (AMD EPYC), summing to 4.9 min.", "r²SCAN+U single point, 16 runs (12 atoms): from 7 s (36 k-points, spin-polarised, light settings) to 28 s (72 k-points, spin-polarised) on 4 vCPUs (AMD EPYC), summing to 5.0 min.", "r²SCAN+U single point, 6 runs (spin-polarised, light settings): from 11 s (24 atoms, 36 k-points) to 42 s (48 atoms, 32 k-points) on 16 vCPUs (AMD EPYC), summing to 1.8 min.", "r²SCAN+U relaxation, 6 runs (spin-polarised): from 14 s (12 atoms, 72 k-points, 6 steps) to 70 s (12 atoms, 64 k-points, 12 steps) on 16 vCPUs (AMD EPYC), summing to 2.8 min.", "r²SCAN+U single point with band energies, 3 runs (12 atoms, 240 k-points, spin-polarised): from 14 s (bands at 10 k-points) to 28 s (bands at 100 k-points) on 16 vCPUs (AMD EPYC), summing to 57 s.", "Together these used 2.2 vCPU-hours."]}}